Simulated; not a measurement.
{"formula": "GeAsTe2", "space_group": "Pmmm", "property": "surface energy and work function", "of": {"face": "(1 1 1)", "termination": "half a plane of GeTe, with AsTe at 1.32 Å beneath it as cut"}, "method": {"name": "r²SCAN+rVV10 on a slab", "program": "dft", "known_error": "In our r²SCAN tests, work functions were 0.2 eV too low on average and up to 0.7 (37 faces of 16 crystals), and five elements' mean surface energies within 21% of measurement; compounds' are untested."}, "notes": ["The surface stress is rough: in our test on one face of a metal, it went from 0.8 to 1.9 N/m with the mesh and the thickness.", "The cut leaves half of one plane on each side, and a face that ends in a whole plane can have very different values.", "The cut breaks 7.7 As–Te (2.94 to 2.96 Å) and 7.7 Ge–Te (2.94 to 2.96 Å) bonds per nm², for the two new faces together.", "The slab is bare and stoichiometric. A learned potential (PET-OMat) chose its cut and starting positions, from which r²SCAN+rVV10 relaxed it. A reconstruction may have been missed, and no other thickness was tried.", "The values leave out spin–orbit coupling."], "caution": "Some of these results are doubtful; see the notes after them.", "structure": {"cell": {"a": 4.137, "b": 4.186, "c": 5.913}, "sites": [["Ge", "1a", 0, 0, 0], ["As", "1h", 0.5, 0.5, 0.5], ["Te", "1c", 0, 0, 0.5], ["Te", "1f", 0.5, 0.5, 0]], "relaxed_in": "r²SCAN+rVV10", "starting_structure": "a calculated one from the Alexandria database", "slab": {"atoms": 48, "thickness_A": 15.8, "surface_cell": {"a": 5.89, "b": 13.21, "gamma": 89.7}}}, "values": {"surface_energy_J_per_m2": 0.29, "work_function_eV": 4.23, "tensile_surface_stress_averaged_over_directions_N_per_m": -0.4, "outer_atoms_move_out_from_slab_middle_A": {"Ge": 0.15, "Te": 0.09}}, "ground_state": {"method": "r²SCAN+rVV10", "program": "dft", "energy_above_hull_meV_per_atom": 109, "magnetic_order": "none"}, "notes_on_the_results": {"notes": ["Relaxing forms new Ge–As bonds of 2.57 Å.", "It moves Ge atoms by up to 1.1 Å, so the values are of a face that has rearranged, and may no longer end as it was cut.", "The atoms of so soft a crystal can stay where the learned potential left them, with forces under the limit, so the outer atoms' moves are unsure.", "Another cut of this face gives 0.24 J/m².", "The remaining notes are on the crystal's structure and ground state.", "The crystal's structure is within 0.1 Å of space group P4/mmm.", "The crystal's relaxation began in space group Pmm2 with 4 atoms in the primitive cell, and ended within 0.03 Å of the higher symmetry of space group Pmmm."]}, "run_times": {"this_property": ["The learned potential PET-OMat, first guess at the structure, which DFT may not use (4 atoms): 7 s on 4 vCPUs (AMD EPYC).", "The learned potential PET-OMat, screening and relaxations of candidate slabs, 3 runs (at most 112 atoms): from 34 s (1 face) to 4.2 min (13 faces) on 16 vCPUs (AMD EPYC), summing to 5.4 min.", "r²SCAN+rVV10 relaxation in a fixed cell, 5 runs (cell with vacuum): from 22 s (12 atoms, 81 k-points, 6 steps) to 3.5 min (48 atoms, 21 k-points, 8 steps) on 16 vCPUs (AMD EPYC), summing to 9.6 min.", "r²SCAN+rVV10 single point, 3 runs: from 68 s (4 atoms, 2,128 k-points) to 5.0 min (20 atoms, 112 k-points, cell with vacuum) on 4 vCPUs (Intel Xeon 6975P-C), summing to 9.4 min.", "r²SCAN+rVV10 single point, 5 runs: from 9 s (4 atoms, 2,002 k-points) to 2.2 min (48 atoms, 50 k-points, cell with vacuum) on 16 vCPUs, summing to 5.0 min.", "r²SCAN+rVV10 single point (48 atoms, 50 k-points, cell with vacuum): 7 s on one H100 GPU.", "Together these used 6.0 vCPU-hours and 7 s of an H100.", "These runs were for 5 cuts of its faces together."]}}